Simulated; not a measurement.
{"formula": "La3Co3Au", "space_group": "P2_1/m", "property": "relaxed structure and formation energy", "method": {"name": "r²SCAN", "program": "dft", "known_error": "On magnetic metals in our tests, it missed measured formation enthalpies by 0.08 eV per atom and volumes by 2% on average. Its competing phases and elements may have used any of our builds. Put on one zero, their energies agreed within 0.13 meV per atom in nine of ten, but about one magnetic run in fifty ended in another state."}, "notes": ["A learned potential took the relaxation's first steps, and DFT finished it. No distortion of lower symmetry was looked for, except any that an order of spins or orbitals brings, so the crystal may be unstable against one.", "The hull is built from a list of measured and predicted phases of these elements, in the same method. Most of those were relaxed by a learned potential and then loosely by DFT, which in a few left the potential's cell as it was.", "In our tests the cohesive energies of 22 transition metals missed by 0.4 eV per atom on average, and a compound carries its elements' errors in proportion.", "The states at the Fermi level are averaged over about 0.1 eV.", "A label such as La1 counts that element's sites, in the structure's order.", "The formation energy is relative to double hcp La, ferromagnetic fcc Co (lower in r²SCAN than its usual form) and fcc Au.", "Our list of phases has no other structure of this formula, so none was compared.", "r²SCAN puts the magnetic metals Cr, Fe and Co too low in energy beside many of their compounds, so one that has been made can seem unstable, most of all where that element is among its competing phases. In our tests, the formation energies of CoSb, Co₂P, Zr₂Co, HfCo₂, FeGe, FeSi and Cr₃Si lay about 0.1 to 0.2 eV per atom above measured ones, but those of Pt's alloys with Cr or Fe (CrPt₃, FePt, FePt₃ and Fe₃Pt) lay about as far below.", "r²SCAN can give a metal moments that are too large, or that the real one lacks, and can choose the wrong order."], "caution": "Some of these results are doubtful; see the notes after them.", "values": {"formation_energy_eV_per_atom": -0.18, "energy_above_hull_meV_per_atom": 117, "cohesive_energy_eV_per_atom": 4.38, "band_gap_eV": 0.0, "states_at_fermi_level_per_eV_per_atom": 0.86, "unenhanced_sommerfeld_coefficient_mJ_per_K2_per_mol_of_atoms": 2.02, "density_g_per_cm3": 7.8, "volume_Å3_per_atom": 24.04, "magnetic_order": "antiferromagnetic", "kind_of_order_is_decided_in_this_method": false, "net_moment_μB_per_formula_unit": 0.0, "formation_energy_with_spin_orbit_eV_per_atom": -0.187, "band_gap_with_spin_orbit_eV": 0.0, "states_at_fermi_level_with_spin_orbit_per_eV_per_atom": 0.87, "dimensions_of_bonding": 3, "is_polar": false, "nearest_neighbours_Å": {"Co–Co": 2.39, "La–Co": 2.88, "La–Au": 3.18}, "neighbours": {"La1": "4 Co (2 at 2.88, 1 at 2.99 and 1 at 3.21 Å), 2 Au at 3.19 Å and 7 La at 3.75 to 4.01 Å", "La2": "4 Co (2 at 2.95, 1 at 3.16 and 1 at 3.24 Å), 2 Au at 3.18 Å and 3 La (2 at 3.85 and 1 at 4.01 Å)", "La3": "4 Co (2 at 2.93, 1 at 3.15 and 1 at 3.28 Å), 3 Au (2 at 3.19 and 1 at 3.38 Å) and 4 La (2 at 3.85 and 2 at 3.94 Å)", "Co1, Co2 and Co3": "6 Co at 2.39 to 2.55 Å and 4 La at 2.88 to 3.28 Å", "Au": "7 La (2 at 3.18, 4 at 3.19 and 1 at 3.38 Å)"}, "shortest_distances_of_other_pairs_Å": {"Au–Au": 3.85}, "lowest_mixture_of_other_formulas": [{"formula": "LaCo", "space_group": "P6_3/mmc", "share_of_atoms": 0.429, "formation_energy_eV_per_atom": -0.07, "structure_is_from": "our own calculations"}, {"formula": "LaAu", "space_group": "Cmcm", "share_of_atoms": 0.286, "formation_energy_eV_per_atom": -0.9, "structure_is_from": "the Materials Project"}, {"formula": "LaCo3", "space_group": "R-3m", "share_of_atoms": 0.286, "formation_energy_eV_per_atom": -0.036, "structure_is_from": "Alexandria"}], "energy_above_that_mixture_meV_per_atom": 117}, "structure": {"cell": {"a": 9.468, "b": 3.846, "c": 10.159, "beta": 114.54}, "sites": [["La", "2e", 0.0948, 0.25, 0.4002], ["La", "2e", 0.6301, 0.25, 0.2035], ["La", "2e", 0.7878, 0.25, 0.8781], ["Co", "2e", 0.3846, 0.25, 0.3504], ["Co", "2e", 0.4552, 0.25, 0.6215], ["Co", "2e", 0.6579, 0.25, 0.5242], ["Au", "2e", 0.1307, 0.25, 0.8498]], "relaxed_in": "r²SCAN", "before_relaxation": {"source": "a calculated one from the Alexandria database", "space_group": "P6_3/m", "cell": {"a": 9.567, "c": 4.039}, "sites": [["La", "6h", 0.3838, 0.0801, 0.25], ["Co", "6h", 0.0182, 0.8593, 0.25], ["Au", "2c", "1/3", "2/3", 0.25]]}}, "notes_on_the_results": {"notes": ["The values with spin–orbit coupling rest on a further run, with no atom moved and the spins started along c. All the others leave it out. The coupling's change in the states at the Fermi level is only rough, above all near a band's edge, since its tetrahedra aren't corrected for the bands' curvature.", "The crystal's relaxation began in space group P6_3/m with 14 atoms in the primitive cell, and didn't keep that symmetry.", "The magnetic order is undecided, since the lowest states are too close to rank with confidence.", "Against the structure on which the magnetic orders were first compared, the lowest one's relaxation strains the crystal by up to 7.7% and shifts atoms by up to 0.47 Å."]}, "run_times": {"relaxation_and_ground_state": ["The learned potential PET-OMat, first guess at the structure, which DFT may not use (14 atoms): 13 s on 4 vCPUs (AMD EPYC).", "r²SCAN single point, 2 runs (14 atoms): 24 s (144 k-points, light settings) and 35 s (54 k-points, spin-polarised) on 4 vCPUs (Intel Xeon).", "r²SCAN single point, 14 runs (spin-polarised): from 7 s (14 atoms, 160 k-points, light settings) to 4.5 min (28 atoms, 234 k-points) on 16 vCPUs, summing to 13 min.", "r²SCAN relaxation, 6 runs (spin-polarised): from 26 s (14 atoms, 160 k-points, 2 steps) to 3.6 min (28 atoms, 234 k-points, 11 steps) on 16 vCPUs, summing to 12 min.", "r²SCAN single point, 5 runs (28 atoms, spin-polarised): from 4.5 min to 6.8 min (both of those: 234 k-points) on 16 vCPUs (Intel Xeon), summing to 29 min.", "r²SCAN relaxation (28 atoms, 60 k-points, spin-polarised, 5 steps): 4.7 min on 16 vCPUs (Intel Xeon).", "r²SCAN single point with band energies (28 atoms, 234 k-points, bands at 132 k-points, spin-polarised): 2.5 min on 16 vCPUs (AMD EPYC).", "r²SCAN single point with density of states (28 atoms, 36 k-points, 288-point k-mesh for the density of states, spin-polarised): 1.9 min on 16 vCPUs (Intel Xeon).", "r²SCAN+SOC single point with density of states (28 atoms, 36 k-points, 288-point k-mesh for the density of states): 7.3 min on 16 vCPUs (AMD EPYC).", "Together these used 19 vCPU-hours."]}}